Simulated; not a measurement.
{"formula": "Ba3LaSn2O9", "space_group": "P-3m1", "property": "relaxed structure and formation energy", "method": {"name": "r²SCAN", "program": "dft", "known_error": "On oxides and halides in our tests, it missed measured formation enthalpies by 0.07 eV per atom and volumes by 1% on average. Its competing phases and elements may have used any of our builds. Put on one zero, their energies agreed within 0.13 meV per atom in nine of ten, but about one magnetic run in fifty ended in another state."}, "notes": ["A learned potential took the relaxation's first steps, and DFT finished it. No distortion of lower symmetry was looked for, except any that an order of spins or orbitals brings, so the crystal may be unstable against one.", "The values with spin–orbit coupling rest on a further run, with no atom moved and the spins started along c. All the others leave it out.", "The hull is built from a list of measured and predicted phases of these elements, in the same method. Most of those were relaxed by a learned potential and then loosely by DFT, which in a few left the potential's cell as it was.", "The states at the Fermi level are averaged over about 0.1 eV.", "A label such as Ba1 counts that element's sites, in the structure's order.", "Our list of phases has no other structure of this formula, so none was compared.", "r²SCAN can give a metal moments that are too large, or that the real one lacks, and can choose the wrong order."], "caution": "Some of these results are doubtful; see the notes after them.", "values": {"formation_energy_eV_per_atom": -2.576, "energy_above_hull_meV_per_atom": 93, "cohesive_energy_eV_per_atom": 5.38, "band_gap_eV": 0.0, "states_at_fermi_level_per_eV_per_atom": 0.51, "unenhanced_sommerfeld_coefficient_mJ_per_K2_per_mol_of_atoms": 1.2, "density_g_per_cm3": 6.49, "volume_Å3_per_atom": 15.91, "magnetic_order": "ferromagnetic", "kind_of_order_is_decided_in_this_method": false, "net_moment_μB_per_formula_unit": 1.0, "formation_energy_with_spin_orbit_eV_per_atom": -2.574, "band_gap_with_spin_orbit_eV": 0.0, "states_at_fermi_level_with_spin_orbit_per_eV_per_atom": 0.53, "dimensions_of_bonding": 3, "is_polar": false, "nearest_neighbours_Å": {"Sn–O": 2.02, "La–O": 2.32, "Ba–O": 2.97}, "neighbours": {"Ba1": "12 O (6 at 2.98 and 6 at 3.02 Å) [BaO₁₂ cuboctahedron]", "Ba2": "12 O (3 at 2.97, 6 at 3.02 and 3 at 3.25 Å) [BaO₁₂ cuboctahedron]", "La": "6 O at 2.32 Å [LaO₆ octahedron, angles 86 to 94°]", "Sn": "6 O (3 at 2.02 and 3 at 2.11 Å) [SnO₆ octahedron]", "O1": "2 Sn at 2.11 Å (180° apart) and 4 Ba (2 at 2.97 and 2 at 3.02 Å)", "O2": "1 Sn at 2.02 Å, 1 La at 2.32 Å and 4 Ba (1 at 2.98, 2 at 3.02 and 1 at 3.25 Å)"}, "shortest_distances_of_other_pairs_Å": {"Ba–Sn": 3.59, "Ba–La": 3.75}, "lowest_mixture_of_other_formulas": [{"formula": "Ba3Sn2O7", "space_group": "I4/mmm", "share_of_atoms": 0.8, "formation_energy_eV_per_atom": -2.552, "structure_is_from": "the Materials Project"}, {"formula": "La2O2(O2)", "space_group": "C2/m", "share_of_atoms": 0.2, "formation_energy_eV_per_atom": -3.141, "structure_is_by_analogy": true}], "energy_above_that_mixture_meV_per_atom": 93}, "structure": {"cell": {"a": 6.044, "c": 7.544}, "sites": [["Ba", "1a", 0, 0, 0], ["Ba", "2d", "1/3", "2/3", 0.3191], ["La", "1b", 0, 0, 0.5], ["Sn", "2d", "1/3", "2/3", 0.8436], ["O", "3e", 0.5, 0, 0], ["O", "6i", 0.1751, 0.8249, 0.6892]], "relaxed_in": "r²SCAN", "before_relaxation": {"source": "a calculated one from the Alexandria database", "space_group": "P-3m1", "cell": {"a": 6.118, "c": 7.623}, "sites": [["Ba", "1a", 0, 0, 0], ["Ba", "2d", "1/3", "2/3", 0.3167], ["La", "1b", 0, 0, 0.5], ["Sn", "2d", "1/3", "2/3", 0.8405], ["O", "3e", 0.5, 0, 0], ["O", "6i", 0.1741, 0.8259, 0.688]]}}, "notes_on_the_results": {"notes": ["Through its 12 O, Ba1 shares faces with 6 Ba, 2 La and 6 Sn, and corners with 12 Ba. Through its 12 O, Ba2 shares faces with 6 Ba, 3 La and 5 Sn, and corners with 12 Ba. Through its 6 O, La shares faces with 8 Ba, and corners with 6 Sn. Through its 6 O, Sn shares faces with 8 Ba, and corners with 3 La and 3 Sn (Sn–O–Sn 180°).", "The formation energy is relative to bcc Ba, double hcp La, grey Sn and O₂ molecules.", "The magnetic order is undecided, since a rougher run with opposed spins, which are slight within the atomic spheres, ended near or below parallel spins and wasn't followed up.", "Its Fermi level lies about 0.1 eV below a gap of about 3.4 eV, with 1 hole between them for every 15 atoms. The crystal's carriers and moments are those of holes in its anions' p bands. A functional without exact exchange spreads such holes too far, and so can a hybrid on the same symmetric structure. A real crystal would probably trap them, on single anions or in bonds between two, and not be a magnetic metal."]}, "run_times": {"relaxation_and_ground_state": ["The learned potential PET-MAD, first guess at the structure, which DFT may not use (15 atoms): 11 s on 4 vCPUs (Intel Xeon).", "r²SCAN single point, 5 runs (15 atoms): from 8 s (100 k-points, light settings) to 16 s (100 k-points, spin-polarised, light settings) on 4 vCPUs (AMD EPYC), summing to 61 s.", "r²SCAN single point, 7 runs: from 6 s (15 atoms, 448 k-points) to 17 s (15 atoms, 100 k-points, spin-polarised, light settings) on 16 vCPUs (AMD EPYC), summing to 79 s.", "r²SCAN relaxation (15 atoms, 144 k-points, spin-polarised, 7 steps): 16 s on 16 vCPUs (AMD EPYC).", "r²SCAN single point with band energies, 2 runs (15 atoms, 448 k-points, spin-polarised): 14 s (bands at 7 k-points) and 29 s (bands at 117 k-points) on 16 vCPUs (AMD EPYC).", "r²SCAN single point with density of states (15 atoms, 100 k-points, 800-point k-mesh for the density of states, spin-polarised): 15 s on 16 vCPUs (AMD EPYC).", "r²SCAN+SOC single point with density of states (15 atoms, 100 k-points, 800-point k-mesh for the density of states): 47 s on 16 vCPUs (AMD EPYC).", "Together these used 58 vCPU-minutes."]}}